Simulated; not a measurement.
{"formula": "NaNbO3", "space_group": "Pmc2_1", "property": "relaxed structure and formation energy", "method": {"name": "r²SCAN", "program": "dft", "known_error": "On oxides and halides in our tests, it missed measured formation enthalpies by 0.07 eV per atom and volumes by 1% on average. Its competing phases and elements may have used any of our builds. Put on one zero, their energies agreed within 0.13 meV per atom in nine of ten, but about one magnetic run in fifty ended in another state."}, "notes": ["A learned potential took the relaxation's first steps, and DFT finished it. No distortion of lower symmetry was looked for, except any that an order of spins or orbitals brings, so the crystal may be unstable against one.", "The hull is built from a list of measured and predicted phases of these elements, in the same method. Most of those were relaxed by a learned potential and then loosely by DFT, which in a few left the potential's cell as it was.", "In our tests the cohesive energies of 22 transition metals missed by 0.4 eV per atom on average, and a compound carries its elements' errors in proportion.", "A label such as Na1 counts that element's sites, in the structure's order.", "The formation energy is relative to bcc Na, bcc Nb and O₂ molecules.", "The gap in r²SCAN is typically 20 to 30% too narrow, by our tests."], "structure": {"cell": {"a": 7.735, "b": 5.51, "c": 5.579}, "sites": [["Na", "2a", 0, 0.2392, 0], ["Na", "2b", 0.5, 0.2405, 0.0354], ["Nb", "4c", 0.2506, 0.2564, 0.5156], ["O", "2a", 0, 0.1854, 0.4886], ["O", "2b", 0.5, 0.3172, 0.4646], ["O", "4c", 0.2174, 0.4591, 0.1947], ["O", "4c", 0.2847, 0.0417, 0.7726]], "relaxed_in": "r²SCAN", "before_relaxation": {"source": "a calculated one from the Materials Project", "space_group": "Pmc2_1", "cell": {"a": 7.791, "b": 5.53, "c": 5.605}, "sites": [["Na", "2a", 0, 0.2373, 0], ["Na", "2b", 0.5, 0.24, 0.0381], ["Nb", "4c", 0.2508, 0.2569, 0.5165], ["O", "2a", 0, 0.1814, 0.4926], ["O", "2b", 0.5, 0.3231, 0.4635], ["O", "4c", 0.2152, 0.4538, 0.1925], ["O", "4c", 0.2874, 0.0457, 0.7795]]}}, "values": {"formation_energy_eV_per_atom": -2.74, "energy_above_hull_meV_per_atom": 0, "cohesive_energy_eV_per_atom": 5.95, "band_gap_eV": 2.89, "gap_is_direct": true, "least_direct_gap_eV": 2.89, "density_g_per_cm3": 4.58, "volume_Å3_per_atom": 11.89, "magnetic_order": "none", "dimensions_of_bonding": 3, "is_polar": true, "nearest_neighbours_Å": {"Nb–O": 1.88, "Na–O": 2.34}, "neighbours": {"Na1": "9 O (3 at 2.34 and 6 at 2.74 to 2.91 Å) [3 more O at 3.09 to 3.17 Å]", "Na2": "8 O at 2.43 to 2.65 Å [1 more O at 3.10 Å]", "Nb": "6 O at 1.88 to 2.15 Å [NbO₆ octahedron, uneven bonds, angles 83 to 98°]", "O1": "2 Nb at 1.98 Å (156° apart) and 3 Na (1 at 2.34, 1 at 2.74 and 1 at 2.87 Å)", "O2": "2 Nb at 1.98 Å (154° apart) and 2 Na at 2.43 and 2.47 Å", "O3": "2 Nb at 1.88 and 2.13 Å (151° apart) and 3 Na (1 at 2.34, 1 at 2.65 and 1 at 2.91 Å)", "O4": "2 Nb at 1.88 and 2.15 Å (161° apart) and 3 Na (1 at 2.47, 1 at 2.64 and 1 at 2.76 Å)"}, "shortest_distances_of_other_pairs_Å": {"Na–Nb": 3.3, "Na–Na": 3.84, "Nb–Nb": 3.86}, "lowest_mixture_of_other_formulas": [{"formula": "Na2Nb4O11", "space_group": "Cc", "share_of_atoms": 0.68, "formation_energy_eV_per_atom": -2.81, "structure_is_from": "the Materials Project"}, {"formula": "Na3NbO4", "space_group": "C2/m", "share_of_atoms": 0.32, "formation_energy_eV_per_atom": -2.438, "structure_is_from": "the Materials Project"}], "energy_above_that_mixture_meV_per_atom": -49}, "measured": ["The measured optical gap is 3.52 eV, at an unstated temperature, from a diffuse-reflectance Tauc plot, on a powder, taken here to be of the form with space group Pmc2_1 (Li et al., Nanomaterials, 2022).", "The measured quadrupole coupling of its Na atoms is 2.1 MHz, for ²³Na, the larger of two sites, by nuclear magnetic resonance, on a sample made by solid-state synthesis (quoted by Lynch, thesis, 2017).", "The measured quadrupole coupling of its Nb atoms is 20.3 MHz, for ⁹³Nb, by nuclear magnetic resonance (quoted by Lynch, thesis, 2017).", "The measured asymmetry of the field gradient of its Nb atoms is 0.7 ± 0.1, by nuclear magnetic resonance (quoted by Lynch, thesis, 2017).", "Measured: band gap 3.52 eV (orthorhombic perovskite, powder, UV-vis diffuse reflectance).", "Measured on NaNbO3 (lueshite, Pbcm): density 4.44 g/cm³.", "Measured on NaNbO3 (Pbcm): density 4.57 g/cm³ (theoretical (X-ray) density).", "Measured on NaNbO3 (Pbcm): formation enthalpy -1315.9 kJ/mol (298 K).", "Measured on NaNbO3 (orthorhombic, Pbcm): formation enthalpy -1287 kJ/mol (298 K).", "Measured: optical gap 3.52 eV (orthorhombic, powder, diffuse reflectance Tauc plot).", "Measured: volume 12.28 Å³/atom (diffraction)."], "notes_on_the_results": {"notes": ["Through its 9 O, Na1 shares faces with 2 Nb, edges with 6 Na and 6 Nb, and corners with 6 Na. Through its 8 O, Na2 shares faces with 2 Nb, edges with 4 Na and 4 Nb, and corners with 6 Na and 2 Nb. Through its 6 O, Nb shares faces with 2 Na, edges with 5 Na, and corners with 1 Na and 6 Nb (Nb–O–Nb 151 to 161°).", "Another structure of this formula, a measured one (COD 9013407) in space group R3c, lies 1 meV per atom below the crystal, which counts as a tie, and has nearly the same volume.", "The relaxed crystal is itself among the listed phases, one from the Materials Project, and the Materials Project or the COD lists a sample in its space group.", "No moments survive from a start with parallel spins.", "The band gap is direct, at Γ."]}, "run_times": {"relaxation_and_ground_state": ["r²SCAN single point, 2 runs (20 atoms): 18 s (36 k-points, spin-polarised) and 31 s (150 k-points) on 4 vCPUs (AMD EPYC).", "r²SCAN relaxation (20 atoms, 36 k-points, 6 steps): 21 s on 4 vCPUs (AMD EPYC).", "r²SCAN single point with band energies (20 atoms, 36 k-points, bands at 70 k-points): 8 s on 16 vCPUs (AMD EPYC).", "r²SCAN single point with band energies (20 atoms, 36 k-points, bands at 4 k-points): 15 s on 4 vCPUs (AMD EPYC).", "Together these used 7.8 vCPU-minutes."]}}